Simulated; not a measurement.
{"formula": "BaNiIrSi2", "space_group": "I-4m2", "property": "Mössbauer parameters", "of": {"nucleus": "193Ir"}, "method": {"name": "r²SCAN", "program": "dft", "known_error": "These runs use's own PAW data, which differ from the ground state's."}, "notes": ["Spin–orbit coupling is left out, which can move the gradients at and beside Ir. In our tests it moved some heavy elements' by next to nothing, and Bi's in Bi₂Se₃ by over half."], "values": {"sites": {"Ir": {"isomer_shift_mm_per_s": 0.79, "quadrupole_splitting_mm_per_s": 0.47, "Vzz_1e21_V_per_m2": 3.04, "asymmetry": 0, "Vzz_axis": "along c"}}}, "structure": {"cell": {"a": 3.966, "c": 12.82}, "sites": [["Ba", "2a", 0, 0, 0], ["Ni", "2c", 0, 0.5, 0.25], ["Ir", "2d", 0, 0.5, 0.75], ["Si", "4e", 0, 0, 0.3449]], "relaxed_in": "r²SCAN", "starting_structure": "a calculated one from the Alexandria database"}, "ground_state": {"method": "r²SCAN", "program": "dft", "energy_above_hull_meV_per_atom": 89, "magnetic_order": "none"}, "notes_on_the_results": {"notes": ["The parameters are for atoms at rest. Velocities are for the γ ray of 73 keV. The splitting has the sign of eQVzz, for the ground level's tabulated quadrupole moment Q of +751 mb (Stone, IAEA, INDC(NDS)-0833, 2021).", "By Löwdin's projections in the DFT code, Ir's d orbitals hold 8.11 electrons, and dxy + dx²−y² − (dxz + dyz)/2 − dz² is −0.17, with z along the axis of Vzz. These counts move charge from anions to cations, so they compare only between sites with like neighbours, and to about 0.03 electron. A positive imbalance makes Vzz more positive, but uneven p orbitals, which aren't counted, often outweigh it.", "The isomer shift is against Ir metal, from the density at the nucleus by a straight line that is fitted to the measured shifts of 7 sites. So few sites make the known error itself unsure, and five of them are complex ions, which we calculated in salts of our own choice."]}, "run_times": {"this_property": ["r²SCAN single point with electric field gradients (5 atoms, 3,969 k-points): 1.7 min on 4 vCPUs (Intel Xeon).", "r²SCAN single point with electric field gradients on a coarser k-mesh as a check (5 atoms, 1,944 k-points): 14 s on 4 vCPUs (AMD EPYC).", "r²SCAN single point (5 atoms, 972 k-points): 28 s on 4 vCPUs (Intel Xeon).", "Together these used 9.6 vCPU-minutes."]}}